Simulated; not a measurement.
{"formula": "Mg2Co3CrS8", "space_group": "R-3m", "property": "phonon spectrum", "method": {"name": "harmonic phonons by finite displacements in r²SCAN", "program": "The DFT code for the forces and phonopy 4.13 for the interpolation, with our own scripts for the force constants and sums", "known_error": "In our tests of r²SCAN on magnetic insulators, mostly with a U, the highest optical frequency at Γ, without any longitudinal shift, was typically 1% from the measured one and at worst 35% (17 crystals), and the entropy, which lacks the spins' part, up to 22% too low (4)."}, "notes": ["The force constants are from frozen waves at 4 distinct wavevectors, on a superlattice that is at least 13 Å across.", "The LO–TO splitting is from Born charges and ε∞ found by perturbation theory with PBEsol+U, on the crystal as relaxed in PBEsol+U, with a U of 3.32 eV on Co and 2.8 eV on Cr, so the longitudinal modes and the highest frequency are less sure than the rest.", "The optical frequencies at Γ are without the shift of the longitudinal modes.", "The sums over the modes are given whether or not the crystal survives to each temperature, and leave out anharmonicity, thermal expansion and the spins' part.", "An instability between the calculated wavevectors could be missed, as could a weak one to a uniform strain.", "The Debye temperature is that of a Debye spectrum with the same mean frequency, and can lie far from the usual one, which rests on the sound waves.", "The dispersion's lines are in the reciprocal axes of the conventional cell, and run from Γ up to the wave that doubles the primitive cell. A point with * is interpolated, which is least sure for the lowest branches, and can make a real mode imaginary. At ζ = 0 the longitudinal modes have their shift for that direction.", "Wavevectors q are in the reciprocal axes of the conventional cell.", "The remaining notes are on the crystal's structure and ground state.", "r²SCAN can choose the wrong magnetic order, or give one to a crystal that really has none."], "caution": "The crystal's structure or ground state is in some doubt; see the notes after the results.", "values": {"has_imaginary_modes": false, "highest_frequency_cm-1": 431, "optical_frequencies_at_gamma_cm-1": [142, 142, 147, 167, 171, 171, 182, 188, 188, 237, 237, 237, 244, 244, 268, 268, 288, 297, 297, 299, 311, 311, 312, 312, 316, 323, 330, 330, 334, 334, 335, 378, 389, 396, 406, 406, 409, 409, 411], "highest_longitudinal_frequency_at_gamma_cm-1": 412, "frequencies_at_zone_boundary_cm-1": {"q = (1/2, 0, 1/2)": [70, 75, 118, 123, 127, 156, 172, 177, 186, 187, 204, 214, 224, 229, 231, 257, 262, 263, 271, 272, 277, 282, 283, 289, 298, 314, 315, 316, 326, 326, 329, 332, 338, 346, 357, 383, 393, 401, 401, 404, 411, 431], "q = (0, 0, 3/2)": [72, 72, 116, 116, 136, 155, 177, 185, 185, 202, 202, 213, 214, 214, 236, 254, 259, 259, 275, 283, 283, 290, 290, 293, 293, 306, 317, 317, 320, 322, 322, 326, 335, 335, 381, 388, 402, 402, 405, 405, 406, 426], "q = (0, 1/2, 1)": [95, 107, 115, 115, 164, 170, 177, 181, 184, 188, 195, 201, 217, 232, 242, 248, 250, 263, 263, 275, 284, 286, 290, 294, 296, 306, 312, 312, 324, 325, 325, 329, 333, 351, 361, 364, 388, 398, 400, 408, 422, 422]}, "dispersion_cm-1": {"(ζ, 0, 0)": {"ζ = 0": [0, 0, 0, 142, 142, 147, 167, 171, 175, 182, 188, 188, 237, 237, 237, 244, 244, 268, 268, 288, 297, 299, 300, 311, 311, 312, 313, 316, 323, 330, 330, 334, 335, 340, 378, 389, 396, 406, 409, 409, 411, 412], "ζ = 3/4*": [68, 89, 120, 121, 146, 151, 157, 173, 188, 193, 200, 213, 215, 240, 246, 251, 252, 261, 265, 275, 277, 283, 287, 303, 304, 309, 314, 319, 320, 321, 325, 331, 334, 342, 370, 382, 395, 400, 402, 406, 413, 425], "ζ = 3/2": [95, 107, 115, 115, 164, 170, 177, 181, 184, 188, 195, 201, 217, 232, 242, 248, 250, 263, 263, 275, 284, 286, 290, 294, 296, 306, 312, 312, 324, 325, 325, 329, 333, 351, 361, 364, 388, 398, 400, 408, 422, 422]}, "(ζ, ζ, 0)": {"ζ = 0": [0, 0, 0, 142, 142, 147, 167, 171, 175, 182, 188, 188, 237, 237, 237, 244, 244, 268, 268, 288, 297, 299, 300, 311, 311, 312, 313, 316, 323, 330, 330, 334, 335, 340, 378, 389, 396, 406, 409, 409, 411, 412], "ζ = 1/3*": [83, 113, 118, 121, 141, 150, 175, 175, 180, 189, 213, 218, 229, 231, 233, 244, 249, 249, 268, 275, 280, 285, 291, 295, 298, 311, 314, 318, 320, 326, 326, 330, 332, 349, 359, 372, 389, 399, 402, 403, 418, 428], "ζ = 1/2": [95, 107, 115, 115, 164, 170, 177, 181, 184, 188, 195, 201, 217, 232, 242, 248, 250, 263, 263, 275, 284, 286, 290, 294, 296, 306, 312, 312, 324, 325, 325, 329, 333, 351, 361, 364, 388, 398, 400, 408, 422, 422]}, "(0, 0, ζ)": {"ζ = 0": [0, 0, 0, 142, 142, 147, 167, 171, 171, 182, 188, 188, 237, 237, 237, 244, 244, 268, 268, 296, 297, 297, 301, 311, 311, 312, 312, 316, 323, 330, 330, 334, 334, 345, 383, 389, 402, 406, 406, 409, 409, 411], "ζ = 3/4*": [43, 43, 96, 137, 137, 141, 170, 174, 174, 192, 192, 199, 225, 225, 245, 256, 256, 270, 276, 276, 287, 289, 289, 302, 302, 316, 319, 319, 322, 325, 325, 334, 334, 338, 379, 389, 404, 404, 404, 407, 407, 419], "ζ = 3/2": [72, 72, 116, 116, 136, 155, 177, 185, 185, 202, 202, 213, 214, 214, 236, 254, 259, 259, 275, 283, 283, 290, 290, 293, 293, 306, 317, 317, 320, 322, 322, 326, 335, 335, 381, 388, 402, 402, 405, 405, 406, 426]}}, "density_of_states": {"bin_width_cm-1": 25, "percent_of_modes": [0, 0, 1, 2, 4, 4, 5, 8, 5, 7, 9, 10, 14, 10, 3, 6, 9, 1]}, "mean_frequency_cm-1": 271, "mean_frequency_by_element_cm-1": {"Mg": 274, "Co": 247, "Cr": 242, "S": 283}, "debye_temperature_of_the_mean_frequency_K": 520, "widest_gap_cm-1": 6, "branch_groups": [{"branches": 34, "range_cm-1": [0, 351], "kinetic_energy_percent": {"S": 54, "Co": 25, "Mg": 12}}, {"branches": 8, "range_cm-1": [357, 431], "kinetic_energy_percent": {"S": 68, "Mg": 24}}], "zero_point_energy_meV_per_atom": 50.4, "vibrational_free_energy_meV_per_atom": {"50 K": 50, "100 K": 49, "200 K": 39, "298 K": 21, "600 K": -76, "1000 K": -262}, "vibrational_entropy_J_per_K_mol_atoms": {"50 K": 0.9, "100 K": 4.6, "200 K": 14.1, "298 K": 22.1, "600 K": 38.1, "1000 K": 50.6}, "isochoric_heat_capacity_J_per_K_mol_atoms": {"50 K": 2.4, "100 K": 9.1, "200 K": 18.1, "298 K": 21.4, "600 K": 24.0, "1000 K": 24.6}, "isochoric_specific_heat_at_298_K_J_per_g_K": 0.562, "mean_on_site_force_constant_N_per_m": {"Mg": 122, "Co": 237, "Cr": 208, "S": 167}, "rms_displacement_along_one_axis_at_298_K_Å": {"Mg": 0.088, "Co": 0.068, "Cr": 0.076, "S": 0.079}, "rms_displacement_along_one_axis_at_0_K_Å": {"Mg": 0.055, "Co": 0.038, "Cr": 0.041, "S": 0.047}, "rms_displacement_by_axis_at_298_K_Å": {"Mg": {"c": 0.09, "perpendicular to c": 0.088}, "Co": {"c": 0.071, "perpendicular to c": 0.067}, "Cr": {"c": 0.072, "perpendicular to c": 0.077}, "S": {"c": 0.08, "perpendicular to c": 0.078}}}, "structure": {"cell": {"a": 6.966, "c": 17.15}, "sites": [["Mg", "6c", 0, 0, 0.3749], ["Co", "9d", 0.5, 0, 0.5], ["Cr", "3a", 0, 0, 0], ["S", "6c", 0, 0, 0.2322], ["S", "18h", 0.1481, 0.8519, 0.0926]], "relaxed_in": "r²SCAN", "starting_structure": "a calculated one from the Materials Project"}, "ground_state": {"method": "r²SCAN", "program": "dft", "energy_above_hull_meV_per_atom": 74, "magnetic_order": "antiferromagnetic"}, "notes_on_the_results": {"notes": ["The zone's boundary is listed only where a wave doubles the cell. The softest mode there has 51% of its kinetic energy on S, 28% on Co and 15% on Cr, and moves the atoms mostly along c.", "The forces are those of its calculated antiferromagnetic order at 0 K.", "The remaining notes are on the crystal's structure and ground state.", "Without a U, the gap in r²SCAN of a compound with moments on an open d shell can be several times too narrow."]}, "run_times": {"this_property": ["r²SCAN single point, 48 runs (spin-polarised): from 31 s (28 atoms, 64 k-points) to 5.5 min (56 atoms, 32 k-points) on 16 vCPUs, summing to 1.7 h.", "PBEsol+U single point (28 atoms, 25 k-points, spin-polarised): 23 s on 4 vCPUs (Intel Xeon).", "PBEsol+U single point (28 atoms, 108 k-points, spin-polarised): 10 s on 16 vCPUs (AMD EPYC).", "PBEsol+U relaxation (28 atoms, 25 k-points, spin-polarised, 5 steps): 8 s on 16 vCPUs (Intel Xeon).", "PBEsol+U single point with band energies, 2 runs (28 atoms, 108 k-points, spin-polarised): 21 s (bands at 24 k-points) and 58 s (bands at 36 k-points) on 16 vCPUs (Intel Xeon).", "PBEsol+U DFPT permittivity and Born charges with their ground state (28 atoms, 49 k-points, further k-points of its own for the field's response, spin-polarised): 3.9 min on 16 vCPUs (Intel Xeon).", "phonopy, phonon spectrum and thermal properties from given force constants (14 atoms): 7 s on 4 vCPUs (AMD EPYC).", "phonopy, phonon density of states from given force constants (14 atoms): 4 s on 4 vCPUs (AMD EPYC).", "phonopy, phonon dispersion from given force constants (14 atoms): 2 s on 4 vCPUs (AMD EPYC).", "Together these used 28 vCPU-hours."]}}